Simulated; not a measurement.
{"formula": "CuIn4", "space_group": "P4/mmm", "property": "relaxed structure and formation energy", "method": {"name": "r²SCAN", "program": "dft", "known_error": "On alloys and other crystals with few anions or none in our tests, it missed measured formation enthalpies by 0.05 eV per atom and volumes by 1.5% on average. Its competing phases and elements may have used any of our builds. Put on one zero, their energies agreed within 0.13 meV per atom in nine of ten, but about one magnetic run in fifty ended in another state."}, "notes": ["The hull is built from a list of measured and predicted phases of these elements, in the same method. Most of those were relaxed by a learned potential and then loosely by DFT, which in a few left the potential's cell as it was.", "In our tests the cohesive energies of 22 transition metals missed by 0.4 eV per atom on average, and a compound carries its elements' errors in proportion.", "The states at the Fermi level are averaged over about 0.1 eV.", "The formation energy is relative to fcc Cu and tetragonal In."], "values": {"formation_energy_eV_per_atom": -0.021, "energy_above_hull_meV_per_atom": 34, "cohesive_energy_eV_per_atom": 2.72, "band_gap_eV": 0.0, "states_at_fermi_level_per_eV_per_atom": 0.38, "unenhanced_sommerfeld_coefficient_mJ_per_K2_per_mol_of_atoms": 0.9, "density_g_per_cm3": 7.28, "volume_Å3_per_atom": 23.87, "magnetic_order": "none", "dimensions_of_bonding": 3, "is_polar": false, "nearest_neighbours_Å": {"Cu–In": 2.72}, "neighbours": {"Cu": "8 In at 2.72 Å [cube]", "In": "2 Cu at 2.72 Å and 6 In (1 at 2.95, 4 at 3.12 and 1 at 3.18 Å)"}, "lowest_mixture_of_other_formulas": [{"formula": "CuIn2", "space_group": "Fm-3m", "share_of_atoms": 0.6, "formation_energy_eV_per_atom": -0.078, "structure_is_by_analogy": true}, {"formula": "In", "space_group": "Cmce", "share_of_atoms": 0.4, "formation_energy_eV_per_atom": -0.019, "lies_below_the_elements_reference": true, "structure_is_by_analogy": true}], "energy_above_that_mixture_meV_per_atom": 34}, "structure": {"cell": {"a": 4.412, "c": 6.129}, "sites": [["Cu", "1a", 0, 0, 0], ["In", "4i", 0, 0.5, 0.2592]], "relaxed_in": "r²SCAN", "before_relaxation": {"source": "a calculated one from the Alexandria database", "space_group": "P4/nbm", "origin_choice": 2, "cell": {"a": 6.405, "c": 5.883}, "sites": [["Cu", "2a", 0.25, 0.25, 0], ["In", "8m", 0.0689, 0.9311, 0.2576]]}}, "notes_on_the_results": {"notes": ["DFT reaches this structure both by itself and after a learned potential has taken the relaxation's first steps. No distortion of lower symmetry was looked for, except any that an order of spins or orbitals brings, so the crystal may be unstable against one.", "The crystal's relaxation began in space group P4/nbm with 10 atoms in the primitive cell, and ended within 0.03 Å of the higher symmetry of space group P4/mmm.", "Another structure of this formula, one from OQMD in space group P4/nbm, lies 6 meV per atom above the crystal.", "No moments survive from a start with parallel spins."]}, "run_times": {"relaxation_and_ground_state": ["The learned potential PET-MAD, first guess at the structure, which DFT may not use (10 atoms): 10 s on 4 vCPUs (AMD EPYC).", "r²SCAN single point, 8 runs: from 8 s (10 atoms, 128 k-points, light settings) to 12 s (5 atoms, 720 k-points) on 4 vCPUs, summing to 85 s.", "r²SCAN relaxation, 3 runs (10 atoms): from 10 s (360 k-points, 4 steps) to 13 s (180 k-points, 8 steps) on 16 vCPUs (AMD EPYC), summing to 34 s.", "r²SCAN relaxation, 5 runs: from 16 s (5 atoms, 288 k-points, 7 steps) to 26 s (5 atoms, 720 k-points, 5 steps) on 4 vCPUs (AMD EPYC), summing to 1.8 min.", "r²SCAN single point with band energies (5 atoms, 392 k-points, bands at 186 k-points): 14 s on 4 vCPUs (Intel Xeon).", "Together these used 23 vCPU-minutes."]}}